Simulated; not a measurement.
{"material": "ScCo on GaN(0001)", "family": "contacts to nitride semiconductors", "design": {"semiconductor": "GaN", "face": "(0001)", "contact": "ScCo"}, "name": "ScCo on GaN(0001)", "semiconductor": "GaN", "semiconductor_face": "(0001)", "contact": "ScCo", "contact_structure": "relaxed from COD 1523971", "contact_space_group": "Pm-3m", "spin": "none, so any magnetic order is left out", "terminating_element": null, "segregated_element": null, "method": "Periodic cells of alternating semiconductor and contact, each with two interfaces and its own orientation of the contact, which takes the strain. The learned potential PET-MAD chose each cell's endings and arrangement. Our DFT code then relaxed all but the semiconductor's middle in r²SCAN (PAW, 480 eV). A barrier joins r²SCAN's Fermi level to the bulk's HSE06 band edges through the electrostatic potential in that middle, with spin–orbit coupling in the valence edge. It is the named face's, and the interface energy is the mean of that face's and the opposite one's. The interface energy is against the bulk semiconductor and the strained contact, whose strain energy is the learned potential's, at the chemical potentials given, which are in the middle of any range that is left free, and against the pure element for any added atoms. That with no reservoir has each cell at the potentials that favour it least, of those that the two crystals allow. A relaxation has settled once its forces are under 0.12 eV/Å and the next step promises under 0.03 eV, or once they are under 0.35 eV/Å and two steps have gained under 0.03 eV.", "check_against_measurements": {"summary": "This method failed its comparison with measurements on such contacts. Against published electron barriers of 13 contacts on GaN and AlN, it was 1.16 eV off (root mean square), though studies of n-type and p-type layers differ by more than that among themselves. Within one study, the difference between two contacts was 1.00 eV off, which is worse than the 0.42 eV of predicting none. AlGaN₂, BN, most compounds and interface energies are unchecked. That comparison came before the search was made to favour stoichiometric faces, and a rerun of most of its cases was still worse than predicting none. The calculated gaps of GaN and AlN are 3.15 and 5.61 eV, against a measured 3.43 (Liu et al., MRS Proceedings) and 6.02 (Physical Review B 82, 075208, 2010). So these values are this method's, and aren't known to be a real contact's.", "properties": {}}, "notes": ["with one cell, the barrier is that of the arrangement found, and another search could give a different one", "on this polar face the barrier is rough, as the potential's slope in the semiconductor's middle is followed in a straight line to the face", "every interface is clean and at 0 K; the search lets the outer 3 to 4 Å of each crystal mix, which for a reactive metal can take up most or all of the contact, as that may be only 11 Å thick", "the search is short and can miss the lowest arrangement, and the barriers have no image lowering or band bending", "the k-mesh is shifted to leave out the zone's centre, so states at a band's very edge aren't sampled; a negative barrier means that the Fermi level lies in the band, and its size is rough", "VASP supplied the band edges' small steps from the k-mesh to the true extrema, and the spin–orbit shift", "in choosing the cells, any more or less N than a stoichiometric face has was priced at whichever end of the semiconductor's range of chemical potentials favours it least", "the search could add or remove outer atoms, so the element that meets the contact needn't be the one that usually ends this face"], "caution": "Some of these results are doubtful; see the notes after them.", "electron_barrier_eV": 0.87, "hole_barrier_eV": 2.28, "hse06_band_gap_eV": 3.15, "interface_energy_J_per_m2": 0.85, "interface_energy_with_no_reservoir_J_per_m2": 1.61, "values_are": "means over the cells", "cells_without_a_result": 0, "barrier_standard_error_eV": 0.27, "barrier_standard_error_is": "from the 0.27 eV by which such a contact's cells usually scatter", "chemical_potentials_against_the_elements_eV": {"Ga": -0.65, "N": -0.65, "Sc": -0.32, "Co": -0.32}, "cells": [{"contact_face": "(111)", "contact_strains_percent": [-5.0, -5.0], "area_angstrom2": 61.6, "formula": "Co23Ga56N61Sc31", "electron_barrier_eV": 0.87, "hole_barrier_eV": 2.28, "interface_energy_J_per_m2": 0.85, "rough_electron_barrier_at_the_opposite_face_eV": -0.1, "depth_of_the_deepest_atom_whose_bonding_differs_from_the_bulks_angstrom": 5.4, "k_mesh": [4, 4, 1], "largest_force_eV_per_angstrom": 0.085, "relaxation_settled": true, "thickest_mixed_layer_angstrom": 1.1, "contact_atoms": 54, "contact_atoms_over_3.6_angstrom_from_the_semiconductors": 35, "structure_from_the_learned_potential": {"lattice_angstrom": [[-1.594, 8.284, 0.0], [-6.377, -5.523, 0.0], [-2.199, 0.876, 35.353]], "species": ["Co", "Co", "Co", "Co", "Sc", "Sc", "Sc", "Sc", "Co", "Co", "Co", "Co", "Sc", "Sc", "Sc", "Sc", "Sc", "Sc", "N", "N", "N", "N", "N", "N", "N", "Ga", "Ga", "Ga", "Ga", "Ga", "Ga", "Ga", "N", "N", "N", "N", "N", "N", "N", "Ga", "Ga", "Ga", "Ga", "Ga", "Ga", "Ga", "N", "N", "N", "N", "N", "N", "N", "Ga", "Ga", "Ga", "Ga", "Ga", "Ga", "Ga", "N", "N", "N", "N", "N", "N", "N", "Ga", "Ga", "Ga", "Ga", "Ga", "Ga", "Ga", "N", "N", "N", "N", "N", "N", "N", "Ga", "Ga", "Ga", "Ga", "Ga", "Ga", "Ga", "N", "N", "N", "N", "N", "N", "N", "Ga", "Ga", "Ga", "Ga", "Ga", "Ga", "Ga", "N", "N", "N", "N", "N", "N", "N", "Ga", "Ga", "Ga", "Ga", "Ga", "Ga", "Ga", "Ga", "Ga", "Ga", "N", "N", "N", "N", "N", "N", "Ga", "N", "Ga", "Ga", "Ga", "Sc", "Sc", "N", "Sc", "N", "N", "N", "N", "Sc", "Sc", "Co", "Co", "Co", "Sc", "Sc", "Sc", "Sc", "Co", "Co", "Co", "Co", "Sc", "Sc", "Sc", "Sc", "Co", "Co", "Co", "Co", "Sc", "Sc", "Sc", "Sc", "Co", "Co", "Co", "Co", "Sc", "Sc", "Sc", "Sc"], "cartesian_positions_angstrom": [[-5.642, -0.374, -15.974], [-3.291, 6.42, -15.888], [-2.428, 2.356, -15.874], [-6.417, 3.763, -15.866], [-4.827, 1.934, -15.026], [-0.784, 0.337, -15.063], [-1.571, 4.622, -14.944], [-4.238, -2.105, -14.82], [-4.176, 4.372, -14.305], [-6.675, -3.06, -14.083], [-7.136, 1.354, -14.102], [-3.118, 0.239, -14.106], [-3.277, 6.328, -13.016], [-3.182, 3.373, -12.522], [-6.41, 3.614, -12.85], [-4.759, 0.717, -12.281], [-6.32, -1.852, -12.19], [-1.513, 0.93, -12.2], [-4.772, 2.719, -10.909], [-3.186, 5.498, -10.857], [-1.586, 2.774, -10.781], [-4.844, -2.772, -10.772], [-6.275, -0.059, -10.748], [-0.041, 0.048, -10.765], [-3.165, 0.063, -10.707], [-4.809, 4.622, -10.151], [-6.428, 1.832, -10.127], [-1.6, 4.673, -10.057], [-3.203, 1.87, -9.948], [-1.596, -0.966, -10.036], [-4.69, -0.969, -9.952], [-6.344, -3.701, -9.933], [-4.787, 4.595, -8.189], [-6.376, 1.844, -8.178], [-1.589, 4.613, -8.137], [-3.186, 1.864, -8.066], [-1.592, -0.932, -8.118], [-4.757, -0.928, -8.06], [-6.383, -3.679, -8.049], [-6.37, 0.013, -7.462], [-4.806, 2.777, -7.462], [-3.2, 5.508, -7.464], [-7.965, 2.741, -7.446], [-4.76, -2.774, -7.428], [-3.168, 0.005, -7.422], [-1.59, 2.79, -7.42], [-4.774, -2.765, -5.509], [-6.376, 0.005, -5.53], [-3.18, 0.004, -5.505], [-4.79, 2.765, -5.531], [0.002, -0.007, -5.521], [-1.593, 2.77, -5.504], [-3.192, 5.517, -5.533], [-6.375, -3.684, -4.858], [-1.592, 4.611, -4.856], [-4.782, -0.918, -4.859], [-6.375, 1.84, -4.856], [-1.59, -0.926, -4.856], [-3.191, 1.848, -4.856], [-4.779, 4.599, -4.852], [-6.377, -3.682, -2.917], [-1.594, 4.602, -2.917], [-4.783, -0.92, -2.917], [-6.377, 1.841, -2.917], [-1.594, -0.92, -2.917], [-3.188, 1.841, -2.917], [-4.783, 4.602, -2.917], [-4.783, -2.761, -2.277], [-6.377, 0.0, -2.277], [-3.188, 0.0, -2.277], [-4.783, 2.761, -2.277], [0.0, 0.0, -2.277], [-1.594, 2.761, -2.277], [-3.188, 5.522, -2.277], [-4.783, -2.761, -0.32], [-6.377, 0.0, -0.32], [-3.188, 0.0, -0.32], [-4.783, 2.761, -0.32], [0.0, 0.0, -0.32], [-1.594, 2.761, -0.32], [-3.188, 5.522, -0.32], [-6.377, -3.682, 0.32], [-1.594, 4.602, 0.32], [-4.783, -0.92, 0.32], [-6.377, 1.841, 0.32], [-1.594, -0.92, 0.32], [-3.188, 1.841, 0.32], [-4.783, 4.602, 0.32], [-6.377, -3.682, 2.277], [-1.594, 4.602, 2.277], [-4.783, -0.92, 2.277], [-6.377, 1.841, 2.277], [-1.594, -0.92, 2.277], [-3.188, 1.841, 2.277], [-4.783, 4.602, 2.277], [-4.783, -2.761, 2.917], [-6.377, 0.0, 2.917], [-3.188, 0.0, 2.917], [-4.783, 2.761, 2.917], [0.0, 0.0, 2.917], [-1.594, 2.761, 2.917], [-3.188, 5.522, 2.917], [-4.795, -2.759, 4.889], [-6.326, 0.028, 4.826], [-3.192, -0.01, 4.978], [-4.776, 2.691, 4.81], [-0.036, -0.007, 4.946], [-1.618, 2.786, 4.929], [-3.194, 5.54, 4.882], [-6.399, -3.671, 5.251], [-1.565, 4.674, 5.569], [-4.806, -0.935, 5.596], [-6.378, 1.841, 5.526], [-1.632, -0.953, 5.657], [-3.202, 1.848, 5.607], [-4.768, 4.562, 5.484], [-4.922, 3.385, 7.487], [-3.399, 0.107, 8.308], [-6.895, -0.201, 7.644], [-3.412, 2.058, 7.622], [-1.712, -0.841, 7.666], [-5.032, -0.965, 7.614], [-6.458, 1.955, 7.568], [-5.038, 4.695, 8.89], [-1.833, 4.83, 8.977], [-3.465, 5.87, 8.793], [-6.783, -3.562, 8.655], [-1.658, 8.32, 8.389], [-2.159, 2.905, 8.891], [-5.104, -2.564, 8.782], [-5.236, 1.711, 9.787], [-1.4, 5.919, 10.75], [-3.199, 2.756, 10.693], [-4.581, 4.432, 10.903], [-7.285, 2.47, 10.285], [-3.549, 6.248, 10.902], [-5.681, 0.134, 10.953], [-5.044, -2.554, 10.95], [-0.304, 1.614, 10.814], [-3.787, -0.842, 11.013], [-6.908, 2.746, 12.173], [-2.98, 1.414, 11.985], [-6.199, -1.361, 12.09], [-1.443, -0.76, 12.713], [-2.258, 3.64, 12.728], [-5.406, 0.99, 12.908], [-4.714, -3.18, 13.059], [-0.684, 1.796, 13.742], [-3.825, -0.885, 13.916], [-1.399, 5.935, 13.877], [-4.681, 3.262, 13.9], [-7.066, 2.727, 14.821], [-3.824, 5.483, 14.793], [-6.284, -1.364, 14.792], [-3.018, 1.369, 14.724], [-4.652, -3.206, 15.74], [-1.458, -0.493, 15.665], [-5.429, 0.919, 15.76], [-2.27, 3.658, 15.68], [-1.451, 5.963, 16.657], [-4.652, 3.199, 16.642], [-0.671, 1.83, 16.635], [-3.854, -0.913, 16.639], [-7.042, 2.762, 17.582], [-3.845, 5.51, 17.563], [-6.264, -1.38, 17.62], [-3.039, 1.361, 17.54], [-2.269, 3.653, 18.487], [-5.437, 0.913, 18.509], [-1.448, -0.493, 18.48], [-4.655, -3.192, 18.468]]}, "structure_relaxed_in_r2scan": {"lattice_angstrom": [[-1.594, 8.284, 0.0], [-6.377, -5.523, 0.0], [-2.177, 0.89, 35.307]], "species": ["Co", "Co", "Co", "Co", "Sc", "Sc", "Sc", "Sc", "Co", "Co", "Co", "Co", "Sc", "Sc", "Sc", "Sc", "Sc", "Sc", "N", "N", "N", "N", "N", "N", "N", "Ga", "Ga", "Ga", "Ga", "Ga", "Ga", "Ga", "N", "N", "N", "N", "N", "N", "N", "Ga", "Ga", "Ga", "Ga", "Ga", "Ga", "Ga", "N", "N", "N", "N", "N", "N", "N", "Ga", "Ga", "Ga", "Ga", "Ga", "Ga", "Ga", "N", "N", "N", "N", "N", "N", "N", "Ga", "Ga", "Ga", "Ga", "Ga", "Ga", "Ga", "N", "N", "N", "N", "N", "N", "N", "Ga", "Ga", "Ga", "Ga", "Ga", "Ga", "Ga", "N", "N", "N", "N", "N", "N", "N", "Ga", "Ga", "Ga", "Ga", "Ga", "Ga", "Ga", "N", "N", "N", "N", "N", "N", "N", "Ga", "Ga", "Ga", "Ga", "Ga", "Ga", "Ga", "Ga", "Ga", "Ga", "N", "N", "N", "N", "N", "N", "Ga", "N", "Ga", "Ga", "Ga", "Sc", "Sc", "N", "Sc", "N", "N", "N", "N", "Sc", "Sc", "Co", "Co", "Co", "Sc", "Sc", "Sc", "Sc", "Co", "Co", "Co", "Co", "Sc", "Sc", "Sc", "Sc", "Co", "Co", "Co", "Co", "Sc", "Sc", "Sc", "Sc", "Co", "Co", "Co", "Co", "Sc", "Sc", "Sc", "Sc"], "cartesian_positions_angstrom": [[-5.647, -0.42, -16.013], [-3.284, 6.412, -15.928], [-2.452, 2.328, -15.969], [-6.445, 3.718, -15.93], [-4.831, 1.896, -15.066], [-0.828, 0.337, -15.072], [-1.58, 4.571, -14.992], [-4.223, -2.173, -14.851], [-4.164, 4.303, -14.351], [-6.645, -3.093, -14.128], [-7.145, 1.356, -14.142], [-3.126, 0.157, -14.14], [-3.272, 6.275, -13.043], [-3.131, 3.254, -12.629], [-6.395, 3.553, -12.921], [-4.795, 0.682, -12.352], [-6.295, -1.884, -12.246], [-1.501, 0.884, -12.24], [-4.777, 2.72, -10.889], [-3.193, 5.516, -10.83], [-1.592, 2.766, -10.776], [-4.853, -2.768, -10.733], [-6.276, -0.062, -10.729], [-0.039, 0.049, -10.725], [-3.17, 0.062, -10.677], [-4.809, 4.611, -10.191], [-6.423, 1.828, -10.142], [-1.603, 4.662, -10.096], [-3.211, 1.873, -9.979], [-1.601, -0.962, -10.04], [-4.697, -0.963, -9.967], [-6.36, -3.694, -9.947], [-4.789, 4.596, -8.177], [-6.378, 1.844, -8.158], [-1.592, 4.612, -8.135], [-3.19, 1.864, -8.062], [-1.595, -0.931, -8.097], [-4.761, -0.926, -8.047], [-6.387, -3.676, -8.035], [-6.375, 0.01, -7.48], [-4.806, 2.778, -7.476], [-3.202, 5.505, -7.48], [-7.967, 2.744, -7.459], [-4.761, -2.774, -7.445], [-3.173, 0.009, -7.439], [-1.596, 2.791, -7.437], [-4.776, -2.765, -5.502], [-6.377, 0.004, -5.523], [-3.182, 0.006, -5.498], [-4.79, 2.765, -5.522], [0.001, -0.006, -5.511], [-1.594, 2.771, -5.498], [-3.192, 5.518, -5.525], [-6.376, -3.684, -4.867], [-1.594, 4.611, -4.865], [-4.783, -0.918, -4.87], [-6.376, 1.84, -4.866], [-1.593, -0.925, -4.866], [-3.192, 1.849, -4.866], [-4.78, 4.6, -4.861], [-6.377, -3.682, -2.917], [-1.594, 4.602, -2.917], [-4.783, -0.92, -2.917], [-6.377, 1.841, -2.917], [-1.594, -0.92, -2.917], [-3.188, 1.841, -2.917], [-4.783, 4.602, -2.917], [-4.783, -2.761, -2.277], [-6.377, 0.0, -2.277], [-3.188, 0.0, -2.277], [-4.783, 2.761, -2.277], [0.0, 0.0, -2.277], [-1.594, 2.761, -2.277], [-3.188, 5.522, -2.277], [-4.783, -2.761, -0.32], [-6.377, 0.0, -0.32], [-3.188, 0.0, -0.32], [-4.783, 2.761, -0.32], [0.0, 0.0, -0.32], [-1.594, 2.761, -0.32], [-3.188, 5.522, -0.32], [-6.377, -3.682, 0.32], [-1.594, 4.602, 0.32], [-4.783, -0.92, 0.32], [-6.377, 1.841, 0.32], [-1.594, -0.92, 0.32], [-3.188, 1.841, 0.32], [-4.783, 4.602, 0.32], [-6.377, -3.682, 2.277], [-1.594, 4.602, 2.277], [-4.783, -0.92, 2.277], [-6.377, 1.841, 2.277], [-1.594, -0.92, 2.277], [-3.188, 1.841, 2.277], [-4.783, 4.602, 2.277], [-4.783, -2.761, 2.917], [-6.377, 0.0, 2.917], [-3.188, 0.0, 2.917], [-4.783, 2.761, 2.917], [0.0, 0.0, 2.917], [-1.594, 2.761, 2.917], [-3.188, 5.522, 2.917], [-4.794, -2.757, 4.87], [-6.32, 0.03, 4.807], [-3.19, -0.006, 4.951], [-4.778, 2.699, 4.798], [-0.032, -0.003, 4.929], [-1.614, 2.784, 4.906], [-3.193, 5.54, 4.864], [-6.398, -3.666, 5.288], [-1.563, 4.677, 5.579], [-4.805, -0.934, 5.592], [-6.376, 1.841, 5.524], [-1.634, -0.951, 5.65], [-3.202, 1.853, 5.597], [-4.77, 4.57, 5.49], [-4.908, 3.376, 7.49], [-3.393, 0.126, 8.321], [-6.864, -0.193, 7.639], [-3.395, 2.062, 7.584], [-1.721, -0.833, 7.635], [-5.006, -0.97, 7.577], [-6.445, 1.954, 7.542], [-5.014, 4.624, 8.928], [-1.807, 4.847, 8.951], [-3.463, 5.87, 8.771], [-6.749, -3.557, 8.568], [-1.659, 8.309, 8.369], [-2.115, 2.924, 8.816], [-5.071, -2.577, 8.774], [-5.281, 1.75, 9.786], [-1.415, 5.902, 10.73], [-3.02, 2.788, 10.68], [-4.476, 4.425, 10.927], [-7.332, 2.46, 10.243], [-3.541, 6.302, 10.817], [-5.689, 0.136, 10.922], [-5.061, -2.569, 10.904], [-0.341, 1.623, 10.76], [-3.808, -0.855, 10.948], [-6.847, 2.779, 12.081], [-3.011, 1.407, 11.923], [-6.211, -1.379, 12.045], [-1.463, -0.765, 12.664], [-2.228, 3.586, 12.749], [-5.431, 0.951, 12.895], [-4.723, -3.184, 12.998], [-0.684, 1.771, 13.727], [-3.83, -0.912, 13.876], [-1.43, 5.907, 13.83], [-4.689, 3.226, 13.849], [-7.078, 2.709, 14.738], [-3.833, 5.456, 14.704], [-6.27, -1.382, 14.751], [-3.018, 1.334, 14.677], [-4.651, -3.239, 15.688], [-1.459, -0.515, 15.614], [-5.432, 0.903, 15.697], [-2.264, 3.638, 15.636], [-1.457, 5.953, 16.587], [-4.649, 3.185, 16.583], [-0.666, 1.805, 16.573], [-3.833, -0.93, 16.566], [-7.033, 2.749, 17.504], [-3.845, 5.49, 17.496], [-6.248, -1.394, 17.532], [-3.038, 1.344, 17.477], [-2.249, 3.63, 18.408], [-5.427, 0.886, 18.44], [-1.444, -0.506, 18.428], [-4.656, -3.192, 18.404]]}}], "notes_on_the_results": {"notes": ["in cell 1 one or more of the contact's atoms have at least four N neighbours, as in their nitride, which the mixed layer's thickness can miss; the barrier is that of this reacted interface", "in cell 1 the two interfaces together hold much more N than the semiconductor's formula gives, as the search could add and remove atoms; a real contact with less N to draw on could have another barrier", "the search could add or remove atoms at the chemical potentials given, as if from a reservoir, and the interface energy includes what that gained; had the two crystals been their only source, with pure elements left over, the same cells would give 1.61 J/m², or less if those elements reacted in turn"]}, "run_times": ["structure search with the learned potential PET-MAD (171 atoms): 808 s on 16 vCPUs (AMD EPYC).", "r²SCAN relaxation in our DFT code (171 atoms): 254 s on 16 vCPUs (AMD EPYC).", "r²SCAN single point in our DFT code (171 atoms): 1,645 s on 16 vCPUs (AMD EPYC)."]}